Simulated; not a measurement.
{"formula": "Ba3In2O6", "space_group": "I4/mmm", "property": "surface energy and band edges", "of": {"face": "(0 0 1)", "termination": "O, with Ba at 0.33 Å beneath it as cut"}, "method": {"name": "r²SCAN on a slab, with HSE06 for the band edges that are marked so", "program": "dft", "known_error": "In our tests on ten faces, ionisation energies were on average 0.4 eV off in HSE06 and 0.8 in r²SCAN, and up to 1.1 and 1.7 too low (MgO), and seven faces' affinities 0.3 and 0.4 eV off on average, and up to 0.9 and 1.2; the surface energy is untested."}, "notes": ["The cut breaks 11.3 Ba–O (2.57 Å) bonds per nm², for the two new faces together.", "The slab is bare and stoichiometric. A learned potential (PET-OMat) chose its cut and starting positions, from which r²SCAN relaxed it, with its middle held. A reconstruction may have been missed.", "The remaining notes are on the crystal's structure and ground state.", "The gap of an oxide of Zn, Cd, In or tetravalent Sn in r²SCAN is often half the real one."], "structure": {"cell": {"a": 4.203, "c": 21.652}, "sites": [["Ba", "2a", 0, 0, 0], ["Ba", "4e", 0, 0, 0.1831], ["In", "4e", 0, 0, 0.3977], ["O", "4e", 0, 0, 0.3016], ["O", "8g", 0, 0.5, 0.084]], "relaxed_in": "r²SCAN", "starting_structure": "a measured one from the Crystallography Open Database", "slab": {"atoms": 22, "thickness_A": 21.7, "surface_cell": {"a": 4.2, "b": 4.2, "gamma": 90.0}}}, "values": {"surface_energy_J_per_m2": 0.67, "ionisation_energy_eV": 4.42, "electron_affinity_eV": 3.06, "ionisation_energy_hse06_eV": 4.97, "electron_affinity_hse06_eV": 2.87, "gap_at_face_eV": 1.36, "tensile_surface_stress_averaged_over_directions_N_per_m": 1.5, "outer_atoms_move_out_from_slab_middle_A": {"O": -0.02}}, "ground_state": {"method": "r²SCAN", "program": "dft", "energy_above_hull_meV_per_atom": 0, "magnetic_order": "none"}, "run_times": {"this_property": ["The learned potential PET-OMat, screening and relaxations of candidate slabs, 3 runs (at most 128 atoms): from 42 s (1 face) to 3.3 min (13 faces) on 16 vCPUs (Intel Xeon), summing to 5.0 min.", "r²SCAN relaxation in a fixed cell, 2 runs (16 k-points, cell with vacuum): 18 s (11 atoms, 3 steps) and 34 s (22 atoms, 2 steps) on 4 vCPUs (Intel Xeon).", "r²SCAN relaxation in a fixed cell, 6 runs (cell with vacuum): from 90 s (55 atoms, 8 k-points, 5 steps) to 21 min (55 atoms, 12 k-points, 11 steps) on 16 vCPUs, summing to 33 min.", "r²SCAN single point, 9 runs: from 5 s (11 atoms, 9 k-points, cell with vacuum) to 1.7 min (33 atoms, 8 k-points, cell with vacuum) on 4 vCPUs (Intel Xeon), summing to 5.3 min.", "r²SCAN single point, 9 runs: from 22 s (33 atoms, 21 k-points, cell with vacuum) to 12 min (55 atoms, 65 k-points, cell with vacuum) on 16 vCPUs, summing to 20 min.", "r²SCAN single point with band energies, 4 runs (cell with vacuum): from 7 s (22 atoms, 25 k-points, bands at 23 k-points) to 8.1 min (55 atoms, 21 k-points, bands at 26 k-points) on 16 vCPUs, summing to 12 min.", "r²SCAN single point with band energies, 2 runs (11 atoms, bands at 1 k-point): 5 s (49 k-points) and 8 s (147 k-points) on 4 vCPUs (Intel Xeon).", "HSE06 single point with band energies (11 atoms, 147 k-points, bands at 2 k-points): 93 s on 16 vCPUs (Intel Xeon).", "HSE06 single point, 3 runs (cell with vacuum): from 34 s (11 atoms, 9 k-points) to 28 min (33 atoms, 8 k-points) on 16 vCPUs, summing to 47 min.", "Together these used 32 vCPU-hours.", "These runs were for 4 cuts of its faces together."]}}